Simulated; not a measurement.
{"formula": "Rb2DyTmSe4", "space_group": "P2/m", "property": "relaxed structure and formation energy", "method": {"name": "r²SCAN+rVV10", "program": "our DFT code"}, "notes": ["A learned potential took the relaxation's first steps, and DFT finished it. No distortion of lower symmetry was looked for, except any that an order of spins or orbitals brings, so the crystal may be unstable against one.", "The hull is built from a list of measured and predicted phases of these elements, in the same method. Most of those were relaxed by a learned potential and then loosely by DFT, which in a few left the potential's cell as it was.", "A label such as Rb1 counts that element's sites, in the structure's order.", "The formation energy is relative to bcc Rb, hcp Dy (taken without spin, though weak 5d moments would lower that metal by about 20 meV per atom in r²SCAN with 4f frozen), hcp Tm (taken without spin, though weak 5d moments would lower that metal by about 25 meV per atom in r²SCAN with 4f frozen) and trigonal Se.", "Our list of phases has no other structure of this formula, so none was compared.", "Dy and Tm are calculated as trivalent, with their 4f electrons held in the core, so those moments and levels are left out. Their PAW files are pslibrary's, regenerated with an added f projector that was set by agreement with VASP.", "Holding 4f in the core leaves false steps in formation energy from one lanthanide to the next. The energy above the hull mostly cancels these steps. A frozen 4f shell overstates the lanthanides' contraction. In our r²SCAN tests against measured cells, insulators' volumes were typically 2% too large with Pr or Nd and 1 to 2% too small with Dy to Tm, against 0.5% too large with Y, La or Lu. Tm's empty 4f level may really lie below the conduction band, and narrow the gap.", "The gap in r²SCAN+rVV10 is usually too narrow, unless a real 4f level lies inside it."], "structure": {"cell": {"a": 7.206, "b": 4.161, "c": 8.247, "beta": 106.94}, "sites": [["Rb", "1a", 0, 0, 0], ["Rb", "1e", 0.5, 0.5, 0], ["Dy", "1f", 0, 0.5, 0.5], ["Tm", "1g", 0.5, 0, 0.5], ["Se", "2m", 0.2351, 0, 0.6966], ["Se", "2n", 0.271, 0.5, 0.3047]], "relaxed_in": "r²SCAN+rVV10", "before_relaxation": {"source": "a calculated one from the Alexandria database", "space_group": "P2/m", "cell": {"a": 7.304, "b": 4.217, "c": 8.35, "beta": 106.94}, "sites": [["Rb", "1a", 0, 0, 0], ["Rb", "1e", 0.5, 0.5, 0], ["Dy", "1f", 0, 0.5, 0.5], ["Tm", "1g", 0.5, 0, 0.5], ["Se", "2m", 0.2342, 0, 0.6949], ["Se", "2n", 0.2716, 0.5, 0.3063]]}}, "values": {"formation_energy_eV_per_atom": -2.034, "energy_above_hull_meV_per_atom": 1, "band_gap_eV": 2.25, "gap_is_direct": true, "least_direct_gap_eV": 2.25, "density_g_per_cm3": 5.74, "volume_Å3_per_atom": 29.57, "magnetic_order_without_4f_moments": "none", "dimensions_of_bonding": 3, "is_polar": false, "nearest_neighbours_Å": {"Tm–Se": 2.84, "Dy–Se": 2.87, "Rb–Se": 3.38}, "neighbours": {"Rb1": "6 Se at 3.41 Å [RbSe₆ octahedron, angles 75 to 105°]", "Rb2": "6 Se at 3.38 Å [RbSe₆ octahedron, angles 75 to 105°]", "Dy": "6 Se at 2.87 Å [DySe₆ octahedron, angles 86 to 94°]", "Tm": "6 Se (2 at 2.84 and 4 at 2.85 Å) [TmSe₆ octahedron, angles 86 to 94°]", "Se1": "1 Tm at 2.84 Å, 2 Dy at 2.87 Å and 3 Rb (2 at 3.38 and 1 at 3.41 Å)", "Se2": "2 Tm at 2.85 Å, 1 Dy at 2.87 Å and 3 Rb (1 at 3.38 and 2 at 3.41 Å)"}, "lowest_mixture_of_other_formulas": [{"formula": "RbDySe2", "space_group": "R-3m", "share_of_atoms": 0.5, "formation_energy_eV_per_atom": -2.041, "structure_is_by_analogy": true}, {"formula": "RbTmSe2", "space_group": "R-3m", "share_of_atoms": 0.5, "formation_energy_eV_per_atom": -2.028, "structure_is_by_analogy": true}], "energy_above_that_mixture_meV_per_atom": 1}, "notes_on_the_results": {"notes": ["Through its 6 Se, Dy shares edges with 2 Dy and 4 Tm. Through its 6 Se, Tm shares edges with 4 Dy and 2 Tm. That count leaves out Rb.", "No moments survive from a start with parallel spins.", "The band gap is direct, at Γ. The conduction bands are as low at the zone-boundary point k = (0.5, 0.5, −0.5), to within 0.01 eV. Here k is in the reciprocal axes of the conventional cell."], "on_the_method": {"known_error": "On compounds with a large volume per atom in our tests, it missed measured formation enthalpies by 0.06 eV per atom and volumes by 1.7% on average. Its competing phases and elements may have used any of our builds. Put on one zero, their energies agreed within 0.13 meV per atom in nine of ten, but about one magnetic run in fifty ended in another state."}}, "run_times": {"relaxation_and_ground_state": ["The learned potential PET-OMat, first guess at the structure, which DFT may not use (8 atoms): 9 s on 4 vCPUs (AMD EPYC).", "Our DFT code, r²SCAN+rVV10 single point, 2 runs (8 atoms): 17 s (36 k-points, spin-polarised) and 38 s (168 k-points) on 4 vCPUs (Intel Xeon).", "Our DFT code, r²SCAN+rVV10 relaxation (8 atoms, 36 k-points, 5 steps): 24 s on 4 vCPUs (Intel Xeon).", "Our DFT code, r²SCAN+rVV10 single point with band energies (8 atoms, 36 k-points, bands at 100 k-points): 10 s on 16 vCPUs (Intel Xeon).", "Our DFT code, r²SCAN+rVV10 single point with band energies (8 atoms, 36 k-points, bands at 30 k-points): 34 s on 4 vCPUs (Intel Xeon).", "Together these used 11 vCPU-minutes."]}}